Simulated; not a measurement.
{"formula": "Ca2NiNbO6", "space_group": "P2_1/m", "property": "magnetic ground state among collinear orders", "method": {"name": "r²SCAN", "program": "dft", "known_error": "On oxides and halides that come out as metals without a U in our tests, it told rightly whether a magnet has a net moment or is an antiferromagnet in 25 of 44, and gave moments to 32 of 38 that have no magnetic order."}, "notes": ["The moments are spins alone, and a site's is that within a sphere whose radius is about 0.4 of its atom's shortest bond.", "A label such as O2 counts that element's sites, in the structure's order.", "Without a U, r²SCAN can turn an insulating oxide or halide with moments into a metal.", "r²SCAN can give a metal moments that are too large, or that the real one lacks, and can choose the wrong order."], "caution": "Some of these results are doubtful; see the notes after them.", "structure": {"cell": {"a": 5.36, "b": 7.692, "c": 5.499, "beta": 90.89}, "sites": [["Ca", "2e", 0.0091, 0.25, 0.4362], ["Ca", "2e", 0.4851, 0.25, 0.9614], ["Ni", "2a", 0, 0, 0], ["Nb", "2d", 0.5, 0, 0.5], ["O", "2e", 0.5863, 0.25, 0.5244], ["O", "2e", 0.911, 0.25, 0.0236], ["O", "4f", 0.2105, 0.0415, 0.7056], ["O", "4f", 0.2913, 0.0437, 0.2091]], "relaxed_in": "r²SCAN", "starting_structure": "a calculated one from the Open Quantum Materials Database"}, "values": {"magnetic_order": "antiferromagnetic", "kind_of_order_is_decided_in_this_method": false, "net_moment_μB_per_formula_unit": 0.0, "site_moments_μB": {"Ni": [0.99, -0.99], "O2": [0.06, -0.06]}, "list_of_orders": [{"order": "the ground state's order (spins opposed in none of the Ni–Ni pairs at 3.85 Å, all at 5.36 Å and all at 5.50 Å)", "energy_meV_per_magnetic_atom": -2.2}, {"order": "parallel spins", "energy_meV_per_magnetic_atom": 0}, {"order": "spins opposed in none of the Ni–Ni pairs at 3.85 Å, all at 5.36 Å and half at 5.50 Å", "energy_meV_per_magnetic_atom": 26}, {"order": "spins opposed in none of the Ni–Ni pairs at 3.85 Å, none at 5.36 Å and all at 5.50 Å", "energy_meV_per_magnetic_atom": 47}, {"order": "spins opposed in all of the Ni–Ni pairs at 3.85 Å, none at 5.36 Å and none at 5.50 Å", "energy_meV_per_magnetic_atom": 92}]}, "ground_state": {"method": "r²SCAN", "program": "dft", "energy_above_hull_meV_per_atom": 42}, "notes_on_the_results": {"notes": ["By their coarse meshes of k-points, the list's energies can be several meV off.", "In r²SCAN+U the crystal comes out ferromagnetic instead.", "The magnetic order is undecided, since the lowest states are too close to rank with confidence. One of them has a net moment of 1.0 μB per formula unit, and the values are for another. Spins are parallel out to 3.85 Å, and opposed in all of the Ni–Ni pairs at 5.36 Å and in all at 5.50 Å. The spins form alternating (1 0 −1) layers, 3.9 Å apart. The pairs that O bridges at over 140° are Ni–O–Ni at 3.85 Å (151°), all parallel.", "This is the lowest state found from 15 collinear starts. The list's distances and energies, per Ni, are from rougher runs with fewer k-points, on the structure relaxed from parallel spins. With the full k-points, and relaxed only where that promised a gain, this state lies 1.8 meV per Ni below parallel spins. The list leaves out further states, from +52 up."]}}